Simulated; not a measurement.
{"formula": "Ca2NiO3Br", "space_group": "P4/nmm", "property": "plasma frequency and Fermi velocity", "method": {"name": "r²SCAN+U+rVV10 (U = 2.4 eV on Ni)", "program": "The DFT code and BoltzTraP2 26.3.1", "known_error": "In our tests on 28 metals, its plasma frequencies missed the measured ones by 13% in the median and were mostly too high, most of all in the magnets Fe and FeSn, at 1.7 and 2.6 times the measured."}, "notes": ["BoltzTraP2 interpolated the bands from 266 irreducible k-points. The sums over the Fermi surface are at 300 K, without spin–orbit coupling. The plasma frequency is Drude's, unscreened. All electrons are taken to have one mean free path λ, which isn't calculated. Correlations that make electrons heavier are left out.", "These figures depend on the U, and this method can leave a real Mott insulator metallic.", "These are the figures of the magnetic order that is given, and can change much with that order.", "The remaining notes are on the crystal's structure and ground state.", "r²SCAN+U+rVV10 can choose the wrong magnetic order, or give one to a crystal that really has none."], "caution": "Some of these results are doubtful; see the notes after them.", "values": {"plasma_frequency_eV": 1.22, "rms_fermi_velocity_1e5_m_per_s": 2.34, "resistivity_times_mean_free_path_1e-16_ohm_m2": 87.8, "lowest_plasma_frequency_eV": 0.28, "highest_plasma_frequency_eV": 1.48, "resistivity_times_mean_free_path_along_best_axis_1e-16_ohm_m2": 60.5, "resistivity_times_mean_free_path_along_worst_axis_1e-16_ohm_m2": 906, "spin_polarisation_of_current_percent": 100}, "structure": {"origin_choice": 2, "cell": {"a": 3.731, "c": 14.834}, "sites": [["Ca", "2c", 0.25, 0.25, 0.0857], ["Ca", "2c", 0.25, 0.25, 0.3099], ["Ni", "2c", 0.25, 0.25, 0.8072], ["O", "2c", 0.25, 0.25, 0.9354], ["O", "4f", 0.75, 0.25, 0.2106], ["Br", "2c", 0.25, 0.25, 0.5953]], "relaxed_in": "r²SCAN+U+rVV10 (U = 2.4 eV on Ni)", "starting_structure": "a calculated one, made by putting other elements into a structure from the Materials Project or the Crystallography Open Database and relaxing it with the learned potential PET-OMat"}, "ground_state": {"method": "r²SCAN+U+rVV10", "program": "dft", "energy_above_hull_meV_per_atom": 41, "magnetic_order": "ferromagnetic", "kind_of_order_is_decided_in_this_method": false}, "notes_on_the_results": {"notes": ["The plasma frequency is 1.48 eV in the ab plane and 0.28 along c, with a root mean square of 1.22.", "The resistivity times λ is 60.5 × 10⁻¹⁶ Ω m² in the ab plane and 906 along c, with a harmonic mean of 87.8.", "The mean plasma frequency is 1.22 eV for the majority spin and 0.01 eV for the minority spin, which add in squares. In these sums the two spins have 0.15 and 0.00 states per eV and atom. With one relaxation time, the current's spin polarisation is 100%, in favour of the majority spin.", "In this method it has few carriers, whose number rests on a slight overlap of the bands, so these figures are only rough.", "The remaining notes are on the crystal's structure and ground state.", "The magnetic order is undecided, since the lowest states are too close to rank with confidence.", "The Ni ions lie on a symmetry axis and, by a rough count from the net moment, may have their d level partly filled, and no run started from a Jahn–Teller distortion that alternates from ion to ion. So r²SCAN+U+rVV10 could have missed a gap that needs such a distortion, or an order of the orbitals or charges.", "The crystal comes out as a metal with its U, which suits insulators: a U favours moments, and an order of charges or orbitals that would open a gap can be missed."]}, "run_times": {"this_property": ["r²SCAN+U+rVV10 single point with band energies, 5 runs (14 atoms, 484 k-points, spin-polarised): from 16 s (bands at 110 k-points) to 72 s (bands at 320 k-points) on 16 vCPUs, summing to 3.7 min.", "BoltzTraP2, band interpolation and Boltzmann transport, 3 runs (14 atoms, 8 bands): from 3 s (56 irreducible k-points) to 4 s (266 irreducible k-points) on 4 vCPUs (AMD EPYC), summing to 10 s.", "Together these used 60 vCPU-minutes."]}}